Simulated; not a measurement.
{"formula": "Th3AlC3", "space_group": "P4/mmm", "property": "electric field gradients and quadrupole couplings", "method": {"name": "r²SCAN", "program": "dft", "known_error": "In our tests on 74 crystals, 83 quadrupole couplings of various elements lay typically 10% from the measured ones, and within 25% four times in five, though small ones can be far off."}, "notes": ["The gradients are for atoms at rest. Vzz is the tensor's principal value of largest size. A coupling is the size of eQVzz/h, for the isotope's tabulated quadrupole moment Q (Stone, IAEA, INDC(NDS)-0833, 2021). A site's number counts its element's sites in the structure's order.", "Spin–orbit coupling is left out, which can move the gradients at and beside Th. In our tests it moved some heavy elements' by next to nothing, and Bi's in Bi₂Se₃ by over half.", "We haven't compared a gradient at Th1 and Th2 with measurement, so the known error doesn't cover it."], "structure": {"cell": {"a": 3.816, "c": 9.148}, "sites": [["Th", "1a", 0, 0, 0], ["Th", "2h", 0.5, 0.5, 0.2857], ["Al", "1b", 0, 0, 0.5], ["C", "1c", 0.5, 0.5, 0], ["C", "2g", 0, 0, 0.2763]], "relaxed_in": "r²SCAN", "starting_structure": "a calculated one from the Alexandria database"}, "values": {"sites": {"Th1": {"Vzz_1e21_V_per_m2": 3.58, "asymmetry": 0.0, "isotope": "229Th", "quadrupole_coupling_size_MHz": 269, "highest_NQR_line_MHz": 80.7}, "Th2": {"Vzz_1e21_V_per_m2": 28.3, "asymmetry": 0.0, "isotope": "229Th", "quadrupole_coupling_size_MHz": 2131, "highest_NQR_line_MHz": 639}, "Al": {"Vzz_1e21_V_per_m2": -4.56, "asymmetry": 0.0, "Vzz_axis": "along c (towards a neighbouring C)", "isotope": "27Al", "quadrupole_coupling_size_MHz": 16.2, "highest_NQR_line_MHz": 4.85}, "C1": {"Vzz_1e21_V_per_m2": 0.32, "asymmetry": 0.0}, "C2": {"Vzz_1e21_V_per_m2": 1.51, "asymmetry": 0.0}}}, "ground_state": {"method": "r²SCAN", "program": "dft", "energy_above_hull_meV_per_atom": 6, "magnetic_order": "none"}, "notes_on_the_results": {"notes": ["By Löwdin's projections, Al's p orbital along the axis of Vzz holds 0.64 electrons, and the two across it 0.72 each on average. These counts move charge from anions to cations, so they compare only between sites with like neighbours, and to about 0.03 electron. In our tests an imbalance of under 0.2 electron followed the gradient poorly.", "At Th1, Th2, C1 and C2, a coarser mesh of k-points may change the gradient by up to a quarter, or by 0.04 × 10²¹ V/m² where it is small."]}, "run_times": {"this_property": ["r²SCAN single point with electric field gradients (7 atoms, 2,904 k-points): 11 s on 16 vCPUs (Intel Xeon).", "r²SCAN single point with electric field gradients (7 atoms, 1,440 k-points): 23 s on 4 vCPUs (Intel Xeon).", "r²SCAN single point (7 atoms, 648 k-points): 15 s on 4 vCPUs (Intel Xeon).", "Together these used 5.5 vCPU-minutes."]}}